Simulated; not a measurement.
{"formula": "TiCuAuGa", "space_group": "F-43m", "property": "relaxed structure and formation energy", "method": {"name": "r²SCAN", "program": "our DFT code", "known_error": "On alloys and other crystals with few anions or none in our tests, it missed measured formation enthalpies by 0.05 eV per atom and volumes by 1.5% on average. Its competing phases and elements may have used any of our builds. Put on one zero, their energies agreed within 0.13 meV per atom in nine of ten, but about one magnetic run in fifty ended in another state."}, "notes": ["A learned potential took the relaxation's first steps, and DFT finished it. No distortion of lower symmetry was looked for, except any that an order of spins or orbitals brings, so the crystal may be unstable against one.", "The values with spin–orbit coupling rest on a further run, with no atom moved. All the others leave it out. In our tests on six compounds, our DFT code and VASP differed by 0.01 eV per atom on average in the coupling's effect on the formation energy.", "The hull is built from a list of measured and predicted phases of these elements, in the same method. Most of those were relaxed by a learned potential and then loosely by DFT, which in a few left the potential's cell as it was.", "In our tests the cohesive energies of 22 transition metals missed by 0.4 eV per atom on average, and a compound carries its elements' errors in proportion.", "The states at the Fermi level are averaged over about 0.1 eV.", "The formation energy is relative to ω-Ti (lower in r²SCAN than its usual form), fcc Cu, fcc Au and α-Ga.", "Our list of phases has no other structure of this formula, so none was compared."], "values": {"formation_energy_eV_per_atom": -0.276, "energy_above_hull_meV_per_atom": 107, "cohesive_energy_eV_per_atom": 3.99, "band_gap_eV": 0.0, "states_at_fermi_level_per_eV_per_atom": 0.46, "unenhanced_sommerfeld_coefficient_mJ_per_K2_per_mol_of_atoms": 1.08, "density_g_per_cm3": 10.45, "volume_Å3_per_atom": 15.02, "magnetic_order": "none", "formation_energy_with_spin_orbit_eV_per_atom": -0.294, "band_gap_with_spin_orbit_eV": 0.0, "states_at_fermi_level_with_spin_orbit_per_eV_per_atom": 0.45, "dimensions_of_bonding": 3, "is_polar": false, "nearest_neighbours_Å": {"Cu–Au": 2.69, "Ti–Au": 2.69, "Ti–Ga": 2.69}, "neighbours": {"Ti": "4 Au at 2.69 Å, 4 Ga at 2.69 Å and 6 Cu at 3.11 Å", "Cu": "4 Au at 2.69 Å, 4 Ga at 2.69 Å and 6 Ti at 3.11 Å", "Au": "4 Cu at 2.69 Å, 4 Ti at 2.69 Å and 6 Ga at 3.11 Å", "Ga": "4 Ti at 2.69 Å, 4 Cu at 2.69 Å and 6 Au at 3.11 Å"}, "lowest_mixture_of_other_formulas": [{"formula": "TiCuGa2", "space_group": "P4/mmm", "share_of_atoms": 0.5, "formation_energy_eV_per_atom": -0.4, "structure_is_from": "OQMD"}, {"formula": "TiAu2", "space_group": "Cmcm", "share_of_atoms": 0.375, "formation_energy_eV_per_atom": -0.489, "structure_is_from": "our own calculations"}, {"formula": "Cu", "share_of_atoms": 0.125}], "energy_above_that_mixture_meV_per_atom": 107}, "structure": {"cell": {"a": 6.218}, "sites": [["Ti", "4a", 0, 0, 0], ["Cu", "4b", 0.5, 0.5, 0.5], ["Au", "4c", 0.25, 0.25, 0.25], ["Ga", "4d", 0.75, 0.75, 0.75]], "relaxed_in": "r²SCAN", "before_relaxation": {"source": "a calculated one from the Open Quantum Materials Database", "space_group": "F-43m", "cell": {"a": 6.271}, "sites": [["Ti", "4a", 0, 0, 0], ["Cu", "4b", 0.5, 0.5, 0.5], ["Au", "4c", 0.25, 0.25, 0.25], ["Ga", "4d", 0.75, 0.75, 0.75]]}}, "notes_on_the_results": {"notes": ["No lower state came from starting with parallel or opposed spins."]}, "run_times": {"relaxation_and_ground_state": ["The learned potential PET-MAD, first guess at the structure, which DFT may not use (4 atoms): 15 s on 4 vCPUs (AMD EPYC).", "Our DFT code, r²SCAN single point, 7 runs: from 4 s (4 atoms, 8×8×8 k-mesh, light settings) to 32 s (8 atoms, 256 k-points, spin-polarised, light settings) on 4 vCPUs, summing to 77 s.", "Our DFT code, r²SCAN relaxation, 2 runs (4 atoms, 4 steps): 6 s (9×9×9 k-mesh) and 13 s (15×15×15 k-mesh) on 4 vCPUs.", "Our DFT code, r²SCAN single point with band energies (4 atoms, 9×9×9 k-mesh, bands at 132 k-points): 7 s on 4 vCPUs (AMD EPYC).", "Our DFT code, r²SCAN single point with density of states (4 atoms, 13×13×13 k-mesh): 8 s on 4 vCPUs (AMD EPYC).", "Our DFT code, r²SCAN+SOC single point with density of states (4 atoms, 13×13×13 k-mesh): 9 s on 16 vCPUs (Intel Xeon).", "Together these used 11 vCPU-minutes."]}}